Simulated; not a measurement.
{"formula": "Pb4Ga4GeS12", "space_group": "P-42_1c", "property": "an insulator's band gap by Slater's half-occupation idea, a semilocal stand-in for GW", "method": {"name": "the DFT-1/2 method, starting from the crystal as relaxed in r²SCAN", "program": "VASP 6.6.1; Quantum ESPRESSO 7.5 for the free atoms' tabulated potentials", "run_in": "PBEsol-1/2", "in_general": "Ferreira, Marques and Teles's method (2008) adds to PBEsol the change in an atom's potential on losing half an electron, cut off to give the widest gap. It is self-consistent, without spin–orbit coupling. Against Tran and Blaha's measured gaps (2017), ours average 0.3 eV too wide for 32 semiconductors (at worst 1.0), and too narrow for five wide-gap oxides (0.5), seven wide-gap halides (1.0), and copper(I) oxide and halides (0.9). Quantum ESPRESSO's atomic code gives that change in the potential, and VASP the levels. Our own scripts trim the change, add it to the PAW data, choose the shells and radii, and find the band edges.", "caveats": ["Its base functional and its rule for d shells were kept here partly because the alternatives overshot measured gaps further, and this crystal may have been among those compared."]}, "notes": ["In plain PBEsol, the valence top's projection on the atoms' orbitals is 77% S p and 14% Pb s. Half an electron was taken from S 3p."], "caution": "Some of these results are doubtful; see the notes after them.", "structure": {"cell": {"a": 12.782, "c": 6.21}, "sites": [["Pb", "8e", 0.0079, 0.3166, 0.4057], ["Ga", "8e", 0.148, 0.764, 0.957], ["Ge", "2a", 0, 0, 0], ["S", "8e", 0.019, 0.6406, 0.9652], ["S", "8e", 0.0923, 0.0966, 0.2294], ["S", "8e", 0.1898, 0.7943, 0.3092]], "relaxed_in": "r²SCAN", "starting_structure": "a measured one from the Crystallography Open Database"}, "values": {"band_gap_in_PBEsol-1/2_in_eV": 3.04, "excess_of_the_least_direct_gap_over_the_band_gap_in_PBEsol-1/2_in_eV": 0.07}, "notes_on_the_results": {"notes": ["Band gap in PBEsol-1/2, by VASP, on the structure that r²SCAN gave: 3.04 eV, indirect, from Γ to a point near k = (0.03, 0.03, 0.4). The least direct gap is 3.11 eV, at a point near k = (0.02, 0.02, 0.44). Here k is in the reciprocal axes of the conventional cell.", "The radius was scanned on a coarser k-mesh, where plain PBEsol gives a gap of 2.23 eV. With S 3p's potential cut off at 1.57, 1.83 and 2.14 Å, the gap is 2.99, 3.04 and 2.81 eV, so 1.74 Å was taken, at the peak of a curve through those.", "With the correction, Pb 6s holds 22% of the top on that mesh, short of the quarter from which a shell is corrected. Correcting it too would give 3.19 eV there, in place of 3.05. That threshold is only a convention, and a like crystal may fall on its other side.", "With the correction, the projection is 70% S p and 23% Pb s at the valence top, and 38% S p and 33% Ge s at the conduction bottom. Both edges have much S p in them. The correction lowers all of a shell's orbitals alike, so the method is unreliable for such a gap. The tin and lead chalcogenides that we tested have such a top too, and their gaps came out too wide by about 0.6 eV or more, partly for want of spin–orbit coupling.", "Band gap in r²SCAN itself, by our DFT code in the ground state: 2.68 eV, indirect, from M to A."], "on_the_method": {"caveats": ["With the correction, the projection is 70% S p and 23% Pb s at the valence top, and 38% S p and 33% Ge s at the conduction bottom. Both edges have much S p in them. The correction lowers all of a shell's orbitals alike, so the method is unreliable for such a gap. The tin and lead chalcogenides that we tested have such a top too, and their gaps came out too wide by about 0.6 eV or more, partly for want of spin–orbit coupling."]}}, "run_times": {"this_calculation": ["VASP, PBEsol-1/2 ground state and band-edge search, with the coarser runs that choose the correction (42 atoms, 12 k-points): 85 min on 16 vCPUs (Intel Xeon)."]}}